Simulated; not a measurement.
{"formula": "SrRhInSn", "space_group": "R3m", "property": "orbital make-up of the electronic states", "method": {"name": "r²SCAN, with Löwdin's projections of the states", "program": "our DFT code", "known_error": "In our tests on 61 crystals, our DFT code and VASP agreed within 0.05 eV on a centre and 1 point on a share nine times in ten, but another choice of orbitals often changes a share by 10 to 60% of itself, and typically moves a centre by 0.1 eV, or by 0.3 for an early metal's d and 0.7 for a metal's p."}, "notes": ["Our DFT code projects the states on free atoms' orbitals, made orthogonal by Löwdin's method, and our own script averages over energy, so counts and shares are approximate.", "A shell's centre is the mean energy of the middle 80% of its filled states, over all its element's atoms, and its marks are the means around their 10% and 90% points. Its count includes its share of the bonds, so a formally empty shell has one too.", "Energies are from the Fermi level, and states are counted down to −12 eV, or −17 for In 5s, In 5p, Sn 5s and Sn 5p. A shell may have gaps between its marks, so its centre is a mean and needn't be a level. Weight in a distant band can pull a mark far out, and the centre too.", "Densities of states are of both spins, and are converged to about 5%, except beside narrow peaks and in dips. Those at the Fermi level are averaged over about 0.1 eV, so beside a steep edge they take in its tail.", "The rest of the states lies in shells that aren't named, such as most elements' outer s, or in no orbital, as between the atoms. Most metals' empty p shells aren't projected on, so their neighbours' counts and shares take in part of that weight.", "The empty d shell of Sr is projected on for the shares, and not for the counts.", "The d shell of Sr is wide enough to take in part of the neighbours' states, so its weight at the Fermi level can be too high.", "These states are calculated without spin–orbit coupling, which would split In 5p and Sn 5p."], "structure": {"cell": {"a": 4.595, "c": 17.294}, "sites": [["Sr", "3a", 0, 0, 0], ["Rh", "3a", 0, 0, 0.1783], ["In", "3a", 0, 0, 0.5464], ["Sn", "3a", 0, 0, 0.7946]], "relaxed_in": "r²SCAN", "starting_structure": "a calculated one from the Alexandria database"}, "values": {"filled_shells": {"Rh 4d": {"electrons_per_atom": 8.6, "centre_eV": -2.07, "lower_mark_eV": -3.6, "upper_mark_eV": -1.0}, "In 5s": {"electrons_per_atom": 1.3, "centre_eV": -5.68, "lower_mark_eV": -8.6, "upper_mark_eV": -2.0}, "In 5p": {"electrons_per_atom": 2.3, "centre_eV": -2.62, "lower_mark_eV": -7.1, "upper_mark_eV": -0.4}, "Sn 5s": {"electrons_per_atom": 1.4, "centre_eV": -7.48, "lower_mark_eV": -9.1, "upper_mark_eV": -3.2}, "Sn 5p": {"electrons_per_atom": 2.9, "centre_eV": -2.67, "lower_mark_eV": -5.6, "upper_mark_eV": -0.5}}, "states_at_the_fermi_level_per_eV_per_atom": 0.52, "mean_states_per_eV_per_atom_in_ranges_from_the_fermi_level": {"−1.5 to 0 eV": 0.64, "−0.3 to 0 eV": 0.54, "0 to 0.3 eV": 0.53, "0 to 1.5 eV": 0.45}, "shares_at_the_fermi_level_percent": {"Rh 4d": 28, "Sn 5p": 22, "In 5p": 21, "Sr 4d": 19, "In 5s": 3, "Sn 5s": 2, "the rest": 6}, "states_at_the_fermi_level_per_eV_per_atom_of_its_element": {"Sr 4d": 0.39, "Rh 4d": 0.58, "In 5s": 0.068, "In 5p": 0.43, "Sn 5s": 0.032, "Sn 5p": 0.46}}, "ground_state": {"method": "r²SCAN", "program": "our DFT code", "energy_above_hull_meV_per_atom": 101, "magnetic_order": "none"}, "notes_on_the_results": {"notes": ["Within 1.5 eV of the Fermi level the density of states, per eV and atom and averaged over about 0.1 eV, is highest (1.08) at −1.40 eV. Within 1.5 eV of the Fermi level it is lowest (0.24) at +0.80 eV."]}, "run_times": {"this_property": ["Our DFT code, r²SCAN single point with density of states, 2 runs (4 atoms, 9×9×9 k-mesh, 17×17×17 k-mesh for the density of states): 18 to 25 s each on 16 vCPUs (AMD EPYC).", "Of these, the runs added for the analysis of the shells (methods run: r²SCAN) used 4.8 vCPU-minutes.", "Of these, the runs added for the analysis of the Fermi level (methods run: r²SCAN) used 6.7 vCPU-minutes.", "A calculation may also rest on runs that weren't added for it."]}}